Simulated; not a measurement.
{"about": "The threshold displacement energy is the least kinetic energy that one atom of a crystal has to be given for a defect to be left behind. It decides which ions and electrons damage the crystal in plasma etching, ion implantation and electron microscopy, and it depends strongly on the direction of the kick.", "case": "Te, bonded to 6 Sb, in Sb2Te3 (tetradymite structure), kicked in one direction (about 3° off [0 0 0 1], 48° from pointing at a bonded neighbour)", "series": ["Displacing Te, bonded to 6 Sb, in Sb2Te3 (tetradymite structure), as the kick's direction (indexed in hexagonal axes) changes", "Displacing an atom X, bonded to 6 A, in crystals A2X3 of the tetradymite structure, with the kick's direction fixed (about 3° off [0 0 0 1], 48° from pointing at a bonded neighbour), as the crystal changes"], "method": "Born–Oppenheimer molecular dynamics in r²SCAN, in VASP (plane waves to 300 eV, the PAW files Sb, Te, one mean-value k-point, no spin, and Gaussian smearing of 0.1 eV), in a cell of 140 atoms at the lattice constants of r²SCAN+rVV10. One atom of the relaxed crystal is given the kick, and our own velocity Verlet integrator moves the atoms on VASP's forces. Friction on the half of the atoms that lie farthest from the kick stands in for the rest of the crystal. A trajectory ends once every atom is back on a site of its own element, though not necessarily its first one, or once the damage has stopped changing. What is left is then relaxed, and counts as damage if an atom is still out of place and the cell lies over 0.5 eV above the perfect one. The kick is raised in strides of 20%, or more while no atom gets far, and the first stride that leaves damage is halved. Where an atom first went over 1.8 bonds and came back, at under two thirds of the threshold, the kicks 9.5% on either side are tried too. This is the bulk crystal, in which the next layer stops an atom that would leave a monolayer.", "limits": "The nuclei are classical and start at rest, with no thermal or zero-point motion, which would blur the threshold. The electrons stay in their lowest state without spin, so excited states and doping play no part. The cell as a whole is neutral, though a vacancy and an interstitial in it can take opposite charges. Damage counts as lasting if it's still there at the end, however small the barrier to its healing, so much of it may not survive at room temperature. A stronger kick doesn't always leave more damage, and a narrow window of damage can be missed between the kicks that were tried, or below them.", "tests_of_the_method": "The cell's size, the friction and the rules for ending a trajectory were tested without DFT, on 180 thresholds in eight classical models of Si, diamond, SiC, GaN, CdTe, quartz and MgO, against longer runs in cells of about 4,000 atoms with no friction, and with the damage relaxed in both. Of the thresholds for any damage, 60% were the same and 86% within 20%, but 8% differed by over a factor of 1.5, and those for a vacancy and an interstitial did about as well. In the same models a search in steps of 9.5% found a lower window of damage in a tenth of the cases, a median 30% lower. The PAW files' errors at short range are from two free atoms' energy in r²SCAN, in VASP at 400 eV, less that with all electrons, in PySCF. Of 24 relaxed vacancy–interstitial pairs that were drawn at random (in Al2O3, AlN, GaAs, Ge, MgO, Si3N4, SiC, SiGe, SiO2), and run for 0.5 ps at about 250 K, 24 lasted. ", "lab_check": "In crystals of this sort these thresholds haven't been checked against measurements. In oxides, the same method's least thresholds for O came out 60% and 72% under two measured ones.", "crystal_in_r²SCAN": {"name": "Sb2Te3 (tetradymite structure)", "axes_in_which_directions_are_indexed_Å": {"a": [4.286, 0.0, 0.0], "b": [-2.143, 3.712, 0.0], "c": [0.0, 0.0, 31.085]}, "volume_per_atom_Å³": 32.96, "masses_Da": {"Sb": 121.76, "Te": 127.6}, "shortest_distance_between_the_supercell's_images_Å": 17.2, "the_struck_atom's_bonds_Å": {"Sb": [3.16, 3.16, 3.17, 3.17, 3.17, 3.18]}, "note": "The cell, and so its axes and volume, are r²SCAN+rVV10's.", "the_struck_atom's_Bader_charge": -0.49, "mean_Bader_charges": {"Sb": 0.59, "Te": -0.39}}, "direction": {"name": "about 3° off [0 0 0 1], 48° from pointing at a bonded neighbour", "unit_vector": [-0.043, -0.029, 0.999], "atoms_near_its_line": [{"element": "Sb", "ahead_Å": 1.9, "aside_Å": 2.53}, {"element": "Sb", "ahead_Å": 1.91, "aside_Å": 2.52}, {"element": "Sb", "ahead_Å": 2.1, "aside_Å": 2.37}, {"element": "Te", "ahead_Å": 3.54, "aside_Å": 2.66}, {"element": "Te", "ahead_Å": 3.73, "aside_Å": 2.39}, {"element": "Te", "ahead_Å": 3.74, "aside_Å": 2.37}]}, "threshold_displacement_energy_in_r²SCAN": {"for_any_lasting_damage": {"eV": 10.4, "between_eV": [9.95, 10.9]}, "for_a_vacancy_and_an_interstitial": {"eV": 10.4, "between_eV": [9.95, 10.9]}, "about": "Each is the middle of the two kicks that it lies between. The second needs an empty site: one that is left over when as many sites as possible are each given an atom of their own, within 0.8 of their shortest bond, or 0.65 for an atom of another element that has a nearer site. The second is usually sought up to three times the first, or 153 eV. The first also counts switched bonds and swapped atoms, if they cost over 0.5 eV. Either counts damage among any of the crystal's elements, and not only the struck one."}, "kicks_tried_in_r²SCAN": [{"kick_eV": 6.91, "outcome": "no damage: the crystal healed", "farthest_move_of_the_struck_atom_Å": 2.15, "most_kinetic_energy_of_another_atom_eV": 0.5, "fs": 382, "steps": 59, "drift_in_energy_as_percent_of_the_kick": -0.2}, {"kick_eV": 8.29, "outcome": "no damage: the crystal healed", "farthest_move_of_the_struck_atom_Å": 2.8, "most_kinetic_energy_of_another_atom_eV": 0.6, "fs": 534, "steps": 84, "drift_in_energy_as_percent_of_the_kick": -0.7}, {"kick_eV": 9.95, "outcome": "no damage: the crystal healed", "farthest_move_of_the_struck_atom_Å": 3.55, "most_kinetic_energy_of_another_atom_eV": 0.7, "fs": 581, "steps": 94, "drift_in_energy_as_percent_of_the_kick": -0.1}, {"kick_eV": 10.9, "outcome": "damage (empty sites: 1 Te; atoms between sites or sharing one: 2 Te)", "farthest_move_of_the_struck_atom_Å": 3.97, "most_kinetic_energy_of_another_atom_eV": 0.8, "stored_energy_eV": 3.6, "fs": 558, "steps": 88, "drift_in_energy_as_percent_of_the_kick": -0.1}, {"kick_eV": 11.9, "outcome": "damage (empty sites: 1 Te; atoms between sites or sharing one: 2 Te)", "farthest_move_of_the_struck_atom_Å": 5.0, "most_kinetic_energy_of_another_atom_eV": 0.7, "stored_energy_eV": 4.32, "fs": 804, "steps": 123, "drift_in_energy_as_percent_of_the_kick": -0.3}], "course_of_the_weakest_damaging_kick_in_r²SCAN": {"kick_eV": 10.9, "columns": ["fs", "the struck atom's distance from its site, Å", "its kinetic energy, eV", "the cell's potential energy, eV"], "rows": [[7.97, 0.32, 10.67, 0.22], [10.77, 0.43, 10.48, 0.41], [16.46, 0.66, 9.93, 0.96], [25.35, 0.99, 8.61, 2.24], [35.04, 1.32, 6.87, 3.8], [54.29, 1.87, 4.21, 5.41], [78.72, 2.42, 2.72, 5.54], [115.95, 3.08, 1.59, 6.13], [175.71, 3.78, 0.39, 8.56], [265.71, 3.88, 0.19, 8.29], [393.21, 3.32, 0.11, 7.9]], "highest_potential_energy": {"eV": 9.28, "as_percent_of_the_kick": 85, "fs": 220.7, "the_struck_atom's_distance_from_its_site_Å": 3.97}, "most_kinetic_energy_of_another_atom": {"element": "Sb", "eV": 0.8, "fs": 430.7}, "closest_approaches_Å": {"Sb–Sb": 3.65, "Sb–Te": 2.47, "Te–Te": 2.75}, "error_of_the_PAW_files_for_two_free_atoms_that_close_as_percent_of_the_kick": "No two atoms came within the range that was tested."}, "what_it_leaves_in_r²SCAN": {"kick_eV": 10.9, "the_struck_atom_ends": "sharing a site of Te with an atom of Te, 4.4 Å from its start", "empty_sites": [{"element": "Te", "from_the_struck_atom's_site_Å": 0.0}], "atoms_out_of_place": 2, "those_atoms": [{"atom": "the struck Te (number 2)", "moved_Å": 4.43, "nearest_site": "Te", "from_that_site_Å": 1.58, "from_the_nearest_empty_site_or_its_periodic_image_Å": 4.43, "shares_that_site_with_number": 109, "neighbours_Å": [["Te", 2.74], ["Sb", 2.81], ["Te", 3.12], ["Te", 3.21]]}, {"atom": "another Te (number 109)", "moved_Å": 1.26, "nearest_site": "Te", "from_that_site_Å": 1.26, "from_the_nearest_empty_site_or_its_periodic_image_Å": 5.19, "shares_that_site_with_number": 2, "neighbours_Å": [["Te", 2.74], ["Sb", 2.89], ["Sb", 3.08], ["Te", 3.3], ["Te", 3.33]]}], "atoms_that_took_a_like_atom's_site": 0, "stored_energy_eV": 3.6, "stored_as_percent_of_the_kick": 33}, "energies_by_method": {"about": "Single points in VASP, without spin, on the r²SCAN structures from the kick of 10.9 eV, each less the perfect cell's energy in the same method. They show how far the methods agree on the energies behind the threshold, and aren't thresholds themselves.", "potential_energy_of_its_highest_frame": {"r²SCAN": {"eV": 9.28}, "PBEsol": {"eV": 7.88, "percent_over_r²SCAN": -15.0}, "RPBE": {"eV": 8.53, "percent_over_r²SCAN": -8.0}, "HSE06": {"eV": 8.9, "percent_over_r²SCAN": -4.1}, "with_other_settings": {"r²SCAN on four k-points": {"eV": 9.26, "percent_over_r²SCAN": -0.2}, "r²SCAN at 500 eV, with the PAW files Sb_d_GW, Te_GW": {"eV": 9.2, "percent_over_r²SCAN": -0.9}}, "the_methods_agree_on_its_sign": true}, "energy_stored_in_the_relaxed_damage": {"r²SCAN": {"eV": 3.6}, "PBEsol": {"eV": 3.28, "percent_over_r²SCAN": -9.1}, "RPBE": {"eV": 3.55, "percent_over_r²SCAN": -1.4}, "HSE06": {"eV": 3.11, "percent_over_r²SCAN": -13.7}, "with_other_settings": {"r²SCAN on four k-points": {"eV": 3.53, "percent_over_r²SCAN": -2.0}, "r²SCAN at 500 eV, with the PAW files Sb_d_GW, Te_GW": {"eV": 3.56, "percent_over_r²SCAN": -1.1}}, "the_methods_agree_on_its_sign": true}, "spin": "In r²SCAN, a start from parallel moments on the atoms around the damage finds no lower state with spin."}, "projectiles_from_r²SCAN's_threshold_for_any_damage": {"about": "The least energy with which each could hand a free atom of this element 10.4 eV, in one head-on collision. These aren't a real ion's thresholds: it loses energy on its way in and pushes on several atoms at once, but in a compound can hand on more by way of another element's atom.", "ions_eV": {"H": 334.0, "He": 88.2, "B": 36.1, "F": 23.0, "Ar": 14.3, "As": 11.2, "Xe": 10.4}, "electron_keV": 427.0}, "structures": {"about": "Lengths are in Å, positions are Cartesian, and atoms are counted from 0.", "primitive_cell": {"symbols": ["Sb", "Sb", "Te", "Te", "Te"], "cell": [[2.1429, 1.2372, 10.3616], [-2.1429, 1.2372, 10.3616], [0.0, -2.4744, 10.3616]], "positions": [[0.0, 0.0, 12.3389], [0.0, 0.0, 18.7458], [0.0, 0.0, 0.0], [0.0, 0.0, 6.6796], [0.0, 0.0, 24.4051]]}, "struck_atom_of_the_primitive_cell": 2, "supercell_in_primitive_vectors": [[-4, 1, 2], [0, 3, -4], [0, -4, 3]], "struck_atom_of_the_supercell": {"number": 2, "starts_at": [-2.142, -13.61, -20.718]}, "supercell_after_the_kick_of_10.9_eV": {"symbols": ["Sb", "Sb", "Te", "Te", "Te", "Sb", "Sb", "Te", "Te", "Te", "Sb", "Sb", "Te", "Te", "Te", "Sb", "Sb", "Te", "Te", "Te", "Sb", "Sb", "Te", "Te", "Te", "Sb", "Sb", "Te", "Te", "Te", "Sb", "Sb", "Te", "Te", "Te", "Sb", "Sb", "Te", "Te", "Te", "Sb", "Sb", "Te", "Te", "Te", "Sb", "Sb", "Te", "Te", "Te", "Sb", "Sb", "Te", "Te", "Te", "Sb", "Sb", "Te", "Te", "Te", "Sb", "Sb", "Te", "Te", "Te", "Sb", "Sb", "Te", "Te", "Te", "Sb", "Sb", "Te", "Te", "Te", "Sb", "Sb", "Te", "Te", "Te", "Sb", "Sb", "Te", "Te", "Te", "Sb", "Sb", "Te", "Te", "Te", "Sb", "Sb", "Te", "Te", "Te", "Sb", "Sb", "Te", "Te", "Te", "Sb", "Sb", "Te", "Te", "Te", "Sb", "Sb", "Te", "Te", "Te", "Sb", "Sb", "Te", "Te", "Te", "Sb", "Sb", "Te", "Te", "Te", "Sb", "Sb", "Te", "Te", "Te", "Sb", "Sb", "Te", "Te", "Te", "Sb", "Sb", "Te", "Te", "Te", "Sb", "Sb", "Te", "Te", "Te"], "cell": [[-10.7144, -8.6604, -10.3616], [-6.4286, 13.6091, -10.3616], [8.5715, -12.3719, -10.3616]], "positions": [[-2.15, -13.57, -8.34], [-2.07, -13.6, -2.13], [-1.38, -14.79, -16.52], [-2.23, -13.47, -13.72], [-1.93, -13.4, 3.69], [-4.3, -9.78, -8.34], [-4.28, -9.93, -1.96], [-4.25, -9.99, -20.72], [-4.28, -9.88, -14.0], [-4.28, -10.04, 3.59], [-6.46, -6.15, -8.53], [-6.46, -6.24, -1.99], [-6.41, -6.19, -20.7], [-6.46, -6.17, -14.06], [-6.4, -6.25, 3.68], [-6.45, -8.74, 1.85], [-6.45, -8.64, 8.37], [-6.43, -8.65, -10.34], [-6.43, -8.68, -3.7], [-6.45, -8.56, 14.05], [-8.34, -2.3, -8.46], [-8.57, -2.47, -1.87], [-8.57, -2.46, -20.64], [-8.62, -2.44, -14.09], [-8.59, -2.48, 3.7], [-8.55, -4.98, 2.02], [-8.56, -4.94, 8.39], [-8.61, -4.86, -10.35], [-8.57, -4.91, -3.64], [-8.51, -4.83, 13.86], [-10.72, 1.17, -8.3], [-10.74, 1.35, -1.78], [-10.75, 1.32, -20.62], [-10.69, 1.2, -14.1], [-10.7, 1.28, 3.72], [-2.13, -6.12, -8.37], [-2.14, -6.24, -2.04], [-2.14, -6.22, -20.76], [-2.16, -6.19, -14.06], [-2.15, -6.25, 3.67], [-2.12, -8.69, 1.89], [-2.14, -8.61, 8.39], [-2.16, -8.55, -10.28], [-2.14, -8.71, -3.7], [-2.12, -8.6, 14.04], [-4.17, -2.41, -8.48], [-4.3, -2.54, -2.03], [-4.28, -2.51, -20.71], [-4.29, -2.47, -14.07], [-4.27, -2.54, 3.68], [-4.3, -5.0, 2.0], [-4.25, -4.92, 8.33], [-4.28, -4.9, -10.41], [-4.32, -4.98, -3.71], [-4.28, -4.88, 14.05], [-6.3, 1.34, -8.45], [-6.43, 1.22, -1.98], [-6.44, 1.26, -20.65], [-6.4, 1.24, -14.04], [-6.4, 1.23, 3.66], [-6.43, -1.27, 1.98], [-6.33, -1.25, 8.34], [-6.27, -1.15, -10.5], [-6.47, -1.25, -3.65], [-6.39, -1.22, 14.02], [-8.59, 2.5, 2.04], [-8.58, 2.49, 8.43], [-8.57, 2.44, -10.38], [-8.62, 2.48, -3.61], [-8.58, 2.48, 14.04], [2.15, -8.65, 2.04], [2.11, -8.71, 8.47], [2.12, -8.65, -10.38], [2.17, -8.67, -3.66], [1.99, -8.64, 13.95], [0.04, -2.44, -8.4], [0.0, -2.54, -2.04], [0.0, -2.57, -20.79], [0.05, -2.46, -14.07], [-0.01, -2.5, 3.66], [-0.02, -4.95, 1.99], [0.08, -4.89, 8.28], [-0.03, -4.9, -10.39], [0.01, -5.03, -3.72], [-0.01, -4.94, 14.05], [-2.11, 1.24, -8.37], [-2.09, 1.22, -2.07], [-2.16, 1.18, -20.71], [-2.03, 1.32, -14.09], [-2.15, 1.03, 3.53], [-2.17, -1.4, 1.89], [-2.07, -1.18, 8.34], [-2.06, -1.18, -10.43], [-2.16, -1.28, -3.72], [-2.12, -1.24, 14.05], [-4.29, 2.37, 1.85], [-4.27, 2.47, 8.44], [-4.25, 2.5, -10.36], [-4.31, 2.46, -3.67], [-4.3, 2.45, 14.08], [-6.48, 6.26, 1.9], [-6.41, 6.18, 8.38], [-6.44, 6.16, -10.37], [-6.42, 6.19, -3.67], [-6.46, 6.19, 14.07], [6.43, -8.65, 2.03], [6.33, -8.07, 8.43], [6.43, -8.67, -10.41], [6.39, -8.57, -3.46], [5.56, -9.55, 14.22], [4.27, -4.92, 2.03], [4.74, -5.31, 8.43], [4.37, -4.99, -10.33], [4.31, -4.95, -3.62], [4.23, -4.98, 14.08], [2.17, -1.27, 1.97], [2.17, -1.31, 8.34], [2.18, -1.24, -10.37], [2.15, -1.24, -3.7], [2.17, -1.24, 14.03], [0.03, 2.24, 1.8], [0.03, 2.49, 8.43], [0.03, 2.48, -10.35], [-0.01, 2.46, -3.68], [0.0, 2.45, 14.07], [0.01, -0.02, 12.34], [-0.08, 0.05, 18.67], [0.0, -0.15, -0.11], [0.08, 0.07, 6.68], [0.02, 0.0, 24.33], [-2.32, 6.02, 1.99], [-2.19, 6.24, 8.64], [-2.18, 6.18, -10.28], [-2.2, 6.16, -3.77], [-2.16, 6.19, 14.08], [-4.25, 9.89, 2.04], [-4.3, 9.91, 8.37], [-4.29, 9.88, -10.36], [-4.25, 9.93, -3.68], [-4.29, 9.93, 14.08]]}}, "run_times": ["r²SCAN+rVV10 relaxation of the crystal's own cell in VASP (5 atoms): 5,179 s on 16 vCPUs (AMD EPYC).", "r²SCAN relaxation in VASP (140 atoms): 598 s on 32 vCPUs (AMD EPYC).", "a leg of a r²SCAN trajectory in VASP, 10 runs (140 atoms): 522 to 3,700 s each on 32 vCPUs (AMD EPYC, Intel Xeon).", "r²SCAN relaxation after a trajectory, in VASP, 2 runs (140 atoms): 1,290 to 1,681 s each on 32 vCPUs (AMD EPYC, Intel Xeon).", "single points in VASP (r²SCAN, PBEsol, RPBE), 3 runs (140 atoms): 188 to 438 s each on 32 vCPUs (AMD EPYC, Intel Xeon).", "single point in VASP (r²SCAN), 7 runs (140 atoms): 447 to 6,583 s each on 32 vCPUs (AMD EPYC, Intel Xeon).", "single points in VASP (r²SCAN, HSE06), 3 runs (140 atoms): 4,157 to 4,995 s each on 32 vCPUs (AMD EPYC).", "r²SCAN single point in VASP, with Bader's charges by critic2 (140 atoms): 302 s on 32 vCPUs (Intel Xeon)."]}